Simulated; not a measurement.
{"formula": "Mg2GaGe", "space_group": "P2_1/m", "property": "relaxed structure and formation energy", "method": {"name": "r²SCAN", "program": "dft", "known_error": "On alloys and other crystals with few anions or none in our tests, it missed measured formation enthalpies by 0.05 eV per atom and volumes by 1.5% on average. Its competing phases and elements may have used any of our builds. Put on one zero, their energies agreed within 0.13 meV per atom in nine of ten, but about one magnetic run in fifty ended in another state."}, "notes": ["A learned potential took the relaxation's first steps, and DFT finished it. No distortion of lower symmetry was looked for, except any that an order of spins or orbitals brings, so the crystal may be unstable against one.", "The hull is built from a list of measured and predicted phases of these elements, in the same method. Most of those were relaxed by a learned potential and then loosely by DFT, which in a few left the potential's cell as it was.", "The states at the Fermi level are averaged over about 0.1 eV.", "A label such as Mg1 counts that element's sites, in the structure's order.", "The formation energy is relative to hcp Mg, α-Ga and diamond Ge.", "Our list of phases has no other structure of this formula, so none was compared."], "values": {"formation_energy_eV_per_atom": -0.183, "energy_above_hull_meV_per_atom": 80, "cohesive_energy_eV_per_atom": 2.72, "band_gap_eV": 0.0, "states_at_fermi_level_per_eV_per_atom": 0.19, "unenhanced_sommerfeld_coefficient_mJ_per_K2_per_mol_of_atoms": 0.44, "density_g_per_cm3": 4.02, "volume_Å3_per_atom": 19.73, "magnetic_order": "none", "dimensions_of_bonding": 3, "is_polar": false, "nearest_neighbours_Å": {"Ga–Ge": 2.54, "Mg–Ga": 2.69, "Mg–Ge": 2.72}, "neighbours": {"Mg1": "4 Ga (1 at 2.69, 2 at 2.92 and 1 at 2.95 Å), 3 Ge (2 at 2.92 and 1 at 2.93 Å) and 2 Mg at 3.25 Å", "Mg2": "4 Ge (1 at 2.72, 2 at 2.91 and 1 at 2.92 Å), 3 Ga (2 at 2.91 and 1 at 2.95 Å) and 2 Mg at 3.28 Å", "Ga": "2 Ge at 2.54 Å and 7 Mg at 2.69 to 2.95 Å", "Ge": "2 Ga at 2.54 Å and 7 Mg at 2.72 to 2.93 Å"}, "shortest_distances_of_other_pairs_Å": {"Ga–Ga": 3.98, "Ge–Ge": 3.98}, "lowest_mixture_of_other_formulas": [{"formula": "Mg2Ge", "space_group": "Fm-3m", "share_of_atoms": 0.75, "formation_energy_eV_per_atom": -0.351, "structure_is_from": "the Materials Project"}, {"formula": "Ga", "share_of_atoms": 0.25}], "energy_above_that_mixture_meV_per_atom": 80}, "structure": {"cell": {"a": 5.229, "b": 3.979, "c": 7.82, "beta": 104.01}, "sites": [["Mg", "2e", 0.1994, 0.25, 0.4306], ["Mg", "2e", 0.7043, 0.25, 0.9319], ["Ga", "2e", 0.622, 0.25, 0.2921], ["Ge", "2e", 0.1327, 0.25, 0.7917]], "relaxed_in": "r²SCAN", "before_relaxation": {"source": "a calculated one from the Alexandria database", "space_group": "P2_1/m", "cell": {"a": 5.295, "b": 4.028, "c": 7.857, "beta": 103.96}, "sites": [["Mg", "2e", 0.1933, 0.25, 0.4288], ["Mg", "2e", 0.7057, 0.25, 0.931], ["Ga", "2e", 0.6189, 0.25, 0.2962], ["Ge", "2e", 0.1374, 0.25, 0.7948]]}}, "notes_on_the_results": {"notes": ["No moments survive from a start with parallel spins."]}, "run_times": {"relaxation_and_ground_state": ["The learned potential PET-MAD, first guess at the structure, which DFT may not use (8 atoms): 12 s on 4 vCPUs (AMD EPYC).", "r²SCAN single point, 2 runs (8 atoms): 10 s (240 k-points, light settings) and 14 s (60 k-points, spin-polarised) on 4 vCPUs (Intel Xeon).", "r²SCAN single point, 2 runs (8 atoms): 9 s (560 k-points) and 12 s (240 k-points, spin-polarised, light settings) on 16 vCPUs (Intel Xeon).", "r²SCAN relaxation, 2 runs (8 atoms): 11 s (252 k-points, 6 steps) and 24 s (560 k-points, 5 steps) on 16 vCPUs (Intel Xeon).", "r²SCAN single point with band energies (8 atoms, 288 k-points, bands at 420 k-points): 16 s on 16 vCPUs (Intel Xeon).", "Together these used 22 vCPU-minutes."]}}